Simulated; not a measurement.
{"material": "amorphous SiO₂/largely crystalline HfO₂ with an oxide layer of Zr, at 10.9×10¹⁴ cations/cm²", "family": "thinner and thicker dipole layers between amorphous silica and largely crystalline hafnia", "design": {"dopant": "Zr", "codopant": null, "share": 50, "cations": 12}, "added_cations_1e14_per_cm2": {"Zr": 10.88}, "method": "Learned potentials made this structure. NEP89 quenched the two films, and PET-MAD relaxed them, and then, with every mass set to 25 u, melted the middle of the stack at 5000 K, held it at 3200 K for 4.5 ps, cooled it to 1400 K in 9 ps and then to 100 K, and relaxed it. r²SCAN at 500 eV (PAW, Γ point, dipole correction) then relaxed it for up to 12 steps, towards 0.12 eV/Å. Atoms tagged 0 stayed where the potentials put them, and those tagged 2 moved as one body. The undoped stacks' and crystalline oxides' values were calculated beforehand in the DFT code, with the same PAW files. A threshold shift is the vacuum step of a blank, which is the same stack with a layer of HfO₂, less this stack's. The blank's layer has as many cations as this one. What HSE06 adds to the blank is taken from a blank with eight. No cell was tested for whether bonds still join the silica to the hafnia.", "check_against_measurements": "At this dose the method failed its check. With La, Al and Y, mean shifts from the blank were 0.37 V off, where predicting no shift gives 0.29, though the three came out in the measured order. From the stack with no layer, which wasn't the check's zero, they were 0.20 V off. The measured values were interpolated or scaled from other doses, and the other elements and quantities are unchecked at this one. No measured shift was compared for Zr.", "limits": "There is no silicon channel, gate metal or fixed charge, and the layer was put at the interface by hand. The potentials have no explicit long-range electrostatics. PET-MAD's energies favour large dipoles more than r²SCAN's do, so it probably exaggerates differences between layers. The slab's free faces can set its gap. The melt's height is fixed by an assumed volume for each oxide, which the added thickness mostly repeats.", "note": "This is one small glass. Its step scatters from glass to glass by 0.6 to 1.2 V, depending on the layer, so only the mean of many is a prediction. A state's shares are as the DFT code divides it among the atoms, and another division would give other shares.", "zero_of_the_shifts": "The blank only adds HfO₂ to HfO₂, which should shift nothing, yet its vacuum step lies 0.41 ± 0.05 V from that of the stack with no layer, for an unknown cause. So the zero of these shifts is unsure by about that much, and those from the blank were mostly more negative than the measured ones. This layer's mean shift is negative from the blank and positive from the stack with no layer, so the calculation doesn't show which way it moves a threshold.", "threshold_shift_of_all_cells_V": {"mean": -0.118, "standard_error": 0.066, "cells": 128, "mean_from_the_stack_with_no_layer": 0.292}, "r2SCAN": {"vacuum_step_hafnia_less_silica_eV": -2.506, "slab_gap_eV": 3.76, "highest_filled_state_shares": {"Si": 0.04, "O": 0.95, "Hf": 0.0, "Zr": 0.01}, "lowest_empty_state_shares": {"Si": 0.0, "O": 0.38, "Hf": 0.27, "Zr": 0.35}, "threshold_shift_V": 1.002, "largest_force_left_eV_per_angstrom": 0.085, "dopants": {"Zr": {"effective_coordination_number": 5.07, "oxygen_bond_angstrom": 2.071, "share_of_its_oxygens_on_Si": 0.3, "share_of_its_oxygens_on_Hf": 0.45}}, "Si_O_Si_bridges": 42, "oxygens_on_one_Si": 12, "O_O_bonds": 0}, "structure_from_the_learned_potentials": {"cell_angstrom": [10.5, 10.5, 30.0], "elements": "Si O Si O O O O O O Si O O Si O O O Si O O O Si O O O Si O O O O O Si O Si Si Si Si Si Si O O O O O Si Si O O O Si O O Si O Si Si O O Si O Si O O O O Si O O O O O Si O O Hf O O O O O O O O Hf Hf O Hf O O Hf O O O O O O O O O Hf Hf Hf Hf Hf Hf Hf O Hf O O O O O Hf Hf Hf Hf O O O Hf O O O Hf O O O Hf O O O O O Hf Hf O O O O Hf O Hf O O O O O Zr O Zr O Zr Zr O O Zr Zr Zr O O O O O O O O O Zr O O Zr Zr O Zr O O O O O Zr", "tags": "001010011000010001111111000001010000111000110110110101100110010001101110211221221112112121212112221212111221111211212211222211222212122112121221111111111111111111111111111111111111", "positions_angstrom": [[4.132, 8.754, 5.754], [2.688, 8.373, 5.052], [9.827, 2.441, 11.633], [7.721, 10.191, 6.115], [8.228, 8.446, 12.524], [3.812, 10.216, 6.362], [1.936, 1.716, 5.872], [4.174, 2.6, 10.065], [5.802, 0.886, 15.138], [5.612, 3.394, 6.466], [0.353, 2.418, 7.962], [10.269, 0.332, 6.468], [8.254, 7.881, 8.29], [9.514, 2.965, 10.116], [8.756, 3.938, 7.724], [3.432, 5.638, 8.172], [9.342, 2.672, 8.556], [2.198, 0.952, 10.603], [3.179, 9.191, 11.891], [6.629, 2.712, 10.622], [4.136, 8.889, 10.655], [5.42, 5.044, 10.296], [8.448, 2.859, 12.451], [1.275, 6.359, 9.7], [0.407, 1.832, 6.424], [3.043, 1.366, 8.142], [9.001, 9.326, 8.272], [4.945, 4.82, 6.043], [0.233, 7.231, 5.374], [10.14, 0.889, 11.691], [9.237, 6.753, 5.812], [3.387, 7.967, 9.553], [8.638, 3.799, 6.098], [2.546, 6.866, 8.797], [3.883, 5.871, 6.617], [1.753, 7.31, 5.9], [0.691, 6.977, 11.096], [2.917, 6.13, 13.229], [4.492, 10.332, 9.919], [9.83, 2.774, 5.597], [2.514, 5.866, 5.722], [5.71, 3.415, 8.07], [0.524, 3.314, 12.35], [0.986, 4.013, 13.733], [7.04, 8.724, 5.896], [4.417, 5.974, 12.585], [3.604, 2.112, 14.318], [8.46, 1.379, 8.078], [5.487, 3.475, 9.723], [6.967, 0.628, 12.488], [4.424, 7.41, 6.642], [8.268, 7.292, 11.412], [5.634, 8.903, 5.092], [5.513, 6.236, 11.425], [6.96, 2.209, 12.153], [9.16, 6.843, 7.435], [8.917, 5.226, 5.384], [3.491, 1.158, 9.696], [7.999, 7.489, 9.833], [3.354, 1.25, 6.573], [6.888, 8.104, 7.418], [0.492, 8.561, 11.058], [7.098, 3.296, 5.801], [4.581, 2.198, 6.062], [8.854, 0.055, 7.228], [2.474, 4.64, 13.733], [5.902, 2.865, 13.215], [1.863, 7.658, 7.519], [7.122, 6.165, 12.012], [5.395, 7.824, 11.002], [5.173, 2.324, 14.561], [8.114, 7.74, 5.149], [9.238, 1.581, 24.894], [6.951, 1.485, 19.497], [8.16, 5.046, 21.274], [6.428, 1.579, 24.944], [9.238, 5.084, 24.891], [2.89, 8.616, 21.214], [1.498, 3.33, 23.132], [3.994, 8.58, 24.895], [5.244, 3.944, 18.884], [5.704, 10.297, 19.136], [1.666, 8.534, 19.406], [0.033, 10.328, 24.52], [0.845, 1.145, 16.961], [4.242, 3.425, 20.83], [3.989, 1.586, 24.89], [2.862, 5.039, 21.27], [7.866, 1.581, 23.421], [6.452, 1.774, 17.586], [4.03, 6.829, 22.935], [9.558, 4.874, 17.067], [9.244, 8.582, 24.894], [8.279, 6.761, 19.394], [1.995, 4.572, 17.404], [3.986, 5.084, 24.895], [6.428, 5.079, 24.945], [4.023, 3.337, 22.935], [6.815, 5.182, 19.614], [5.283, 6.83, 24.52], [6.866, 8.581, 19.544], [2.617, 5.082, 23.419], [9.465, 3.288, 20.781], [9.637, 6.748, 20.864], [4.28, 6.879, 20.857], [6.749, 3.331, 23.131], [0.035, 6.83, 24.516], [0.18, 8.5, 20.948], [8.334, 10.44, 19.096], [8.18, 1.544, 21.233], [0.302, 6.696, 19.048], [9.275, 3.329, 22.937], [1.65, 5.078, 19.49], [9.137, 6.876, 17.449], [7.865, 5.081, 23.42], [4.268, 10.334, 20.8], [9.278, 10.329, 22.936], [1.179, 5.081, 24.942], [2.86, 3.294, 19.361], [9.582, 10.283, 20.806], [1.178, 1.579, 24.948], [6.435, 8.582, 24.946], [6.752, 10.33, 23.128], [5.278, 3.331, 24.518], [3.352, 10.071, 15.841], [5.403, 1.71, 20.783], [6.754, 6.832, 23.134], [5.286, 10.329, 24.519], [1.502, 10.331, 23.132], [4.028, 10.327, 22.937], [8.13, 8.67, 21.187], [9.278, 6.832, 22.934], [0.42, 10.303, 19.209], [2.621, 8.582, 23.42], [2.614, 1.581, 23.421], [2.889, 1.54, 21.26], [0.187, 4.977, 20.959], [1.504, 6.832, 23.126], [5.709, 6.902, 19.353], [0.029, 3.329, 24.521], [7.928, 3.356, 19.307], [7.87, 8.581, 23.422], [1.185, 8.579, 24.943], [2.875, 6.734, 19.428], [7.815, 4.073, 14.901], [1.77, 6.492, 12.169], [0.193, 1.573, 21.02], [3.978, 3.967, 17.284], [2.847, 7.196, 14.415], [7.348, 9.732, 13.902], [5.016, 8.726, 17.097], [2.159, 1.084, 15.237], [3.295, 7.992, 16.168], [5.394, 3.461, 15.785], [10.004, 8.611, 17.142], [1.323, 10.202, 11.875], [8.507, 5.543, 13.929], [7.453, 3.513, 16.767], [0.965, 2.965, 15.005], [1.323, 0.066, 13.857], [4.443, 6.142, 16.556], [9.664, 6.413, 11.56], [3.609, 1.928, 17.117], [10.388, 5.158, 14.105], [9.009, 2.208, 16.947], [5.427, 5.089, 21.137], [6.162, 8.329, 14.678], [6.23, 7.188, 16.349], [8.275, 6.765, 15.464], [0.326, 3.19, 19.077], [0.247, 3.327, 16.94], [9.552, 0.019, 17.089], [7.473, 8.2, 17.595], [1.654, 1.488, 19.567], [2.968, 10.326, 19.247], [5.408, 8.654, 21.062], [1.966, 8.23, 17.485], [8.583, 10.272, 15.37], [7.058, 5.413, 17.486], [4.932, 0.331, 16.978]]}, "structure_after_r2SCAN": {"cell_angstrom": [10.5, 10.5, 30.0], "elements": "Si O Si O O O O O O Si O O Si O O O Si O O O Si O O O Si O O O O O Si O Si Si Si Si Si Si O O O O O Si Si O O O Si O O Si O Si Si O O Si O Si O O O O Si O O O O O Si O O Hf O O O O O O O O Hf Hf O Hf O O Hf O O O O O O O O O Hf Hf Hf Hf Hf Hf Hf O Hf O O O O O Hf Hf Hf Hf O O O Hf O O O Hf O O O Hf O O O O O Hf Hf O O O O Hf O Hf O O O O O Zr O Zr O Zr Zr O O Zr Zr Zr O O O O O O O O O Zr O O Zr Zr O Zr O O O O O Zr", "tags": "001010011000010001111111000001010000111000110110110101100110010001101110211221221112112121212112221212111221111211212211222211222212122112121221111111111111111111111111111111111111", "positions_angstrom": [[4.132, 8.754, 5.754], [2.688, 8.373, 5.052], [9.987, 2.427, 11.558], [7.721, 10.191, 6.115], [8.291, 8.491, 12.362], [3.812, 10.216, 6.362], [1.936, 1.716, 5.872], [4.286, 2.533, 10.096], [5.96, 0.769, 14.786], [5.612, 3.394, 6.466], [0.353, 2.418, 7.962], [10.269, 0.332, 6.468], [8.254, 7.881, 8.29], [9.603, 2.965, 10.09], [8.756, 3.938, 7.724], [3.432, 5.638, 8.172], [9.342, 2.672, 8.556], [2.25, 0.917, 10.6], [3.281, 9.194, 11.91], [6.806, 2.781, 10.468], [4.186, 8.875, 10.635], [5.464, 5.036, 10.246], [8.607, 2.986, 12.348], [1.231, 6.327, 9.621], [0.407, 1.832, 6.424], [3.043, 1.366, 8.142], [9.001, 9.326, 8.272], [4.945, 4.82, 6.043], [0.233, 7.231, 5.374], [10.214, 0.871, 11.713], [9.237, 6.753, 5.812], [3.356, 7.936, 9.615], [8.638, 3.799, 6.098], [2.546, 6.866, 8.797], [3.883, 5.871, 6.617], [1.753, 7.31, 5.9], [0.732, 6.871, 11.064], [3.008, 6.026, 13.103], [4.526, 10.297, 9.865], [9.83, 2.774, 5.597], [2.514, 5.866, 5.722], [5.71, 3.415, 8.07], [0.74, 3.285, 12.163], [1.2, 3.883, 13.584], [7.04, 8.724, 5.896], [4.528, 5.949, 12.531], [3.742, 1.941, 13.999], [8.46, 1.379, 8.078], [5.541, 3.47, 9.689], [7.201, 0.687, 12.251], [4.424, 7.41, 6.642], [8.328, 7.255, 11.375], [5.634, 8.903, 5.092], [5.593, 6.228, 11.353], [7.138, 2.259, 11.974], [9.16, 6.843, 7.435], [8.917, 5.226, 5.384], [3.536, 1.136, 9.679], [8.046, 7.407, 9.807], [3.354, 1.25, 6.573], [6.888, 8.104, 7.418], [0.565, 8.455, 11.119], [7.098, 3.296, 5.801], [4.581, 2.198, 6.062], [8.854, 0.055, 7.228], [2.675, 4.528, 13.663], [6.028, 2.876, 12.99], [1.863, 7.658, 7.519], [7.185, 6.133, 11.962], [5.456, 7.811, 10.937], [5.296, 2.213, 14.28], [8.114, 7.74, 5.149], [9.352, 1.381, 24.516], [7.074, 1.283, 19.17], [8.274, 4.861, 20.908], [6.543, 1.378, 24.566], [9.353, 4.883, 24.514], [2.998, 8.409, 20.86], [1.613, 3.13, 22.754], [4.108, 8.379, 24.517], [5.387, 3.724, 18.533], [5.822, 10.126, 18.806], [1.758, 8.328, 19.093], [0.147, 10.128, 24.143], [1.102, 1.068, 16.854], [4.343, 3.218, 20.447], [4.103, 1.386, 24.512], [2.964, 4.834, 20.892], [7.98, 1.38, 23.043], [6.63, 1.534, 17.246], [4.144, 6.629, 22.557], [9.639, 4.695, 16.856], [9.358, 8.381, 24.517], [8.386, 6.583, 19.031], [2.097, 4.412, 17.056], [4.1, 4.883, 24.518], [6.542, 4.879, 24.567], [4.138, 3.136, 22.557], [6.925, 5.0, 19.269], [5.397, 6.63, 24.143], [6.954, 8.376, 19.166], [2.731, 4.881, 23.041], [9.6, 3.107, 20.41], [9.739, 6.563, 20.497], [4.389, 6.681, 20.484], [6.863, 3.13, 22.754], [0.15, 6.63, 24.138], [0.28, 8.312, 20.637], [8.446, 10.234, 18.735], [8.296, 1.338, 20.875], [0.433, 6.53, 18.73], [9.389, 3.129, 22.56], [1.744, 4.894, 19.147], [9.207, 6.69, 17.064], [7.98, 4.88, 23.043], [4.366, 10.159, 20.429], [9.392, 10.128, 22.559], [1.293, 4.88, 24.564], [2.99, 3.106, 18.952], [9.691, 10.083, 20.445], [1.292, 1.379, 24.57], [6.549, 8.381, 24.568], [6.866, 10.129, 22.751], [5.392, 3.13, 24.141], [3.581, 9.878, 15.529], [5.519, 1.522, 20.438], [6.868, 6.631, 22.756], [5.4, 10.128, 24.141], [1.616, 10.13, 22.755], [4.142, 10.127, 22.56], [8.222, 8.475, 20.818], [9.392, 6.631, 22.557], [0.514, 10.064, 18.853], [2.735, 8.381, 23.043], [2.729, 1.38, 23.044], [2.997, 1.357, 20.874], [0.295, 4.8, 20.636], [1.619, 6.632, 22.749], [5.82, 6.695, 19.016], [0.143, 3.129, 24.143], [8.041, 3.16, 18.96], [7.984, 8.38, 23.044], [1.299, 8.378, 24.566], [3.006, 6.539, 19.04], [8.011, 3.765, 14.719], [1.849, 6.253, 12.024], [0.298, 1.375, 20.591], [4.093, 3.835, 16.954], [2.816, 7.136, 14.219], [7.411, 9.763, 13.699], [5.127, 8.497, 16.901], [2.381, 0.943, 15.085], [3.4, 7.834, 15.948], [5.519, 3.309, 15.517], [10.063, 8.426, 16.776], [1.391, 10.13, 11.854], [8.671, 5.174, 13.624], [7.585, 3.297, 16.55], [1.163, 2.747, 14.762], [1.354, -0.092, 13.842], [4.536, 5.944, 16.219], [9.703, 6.327, 11.579], [3.831, 1.715, 16.78], [10.565, 4.954, 14.042], [9.197, 2.006, 16.708], [5.528, 4.884, 20.782], [6.236, 8.309, 14.451], [6.322, 7.002, 15.972], [8.31, 6.48, 15.093], [0.45, 3.08, 18.762], [0.354, 3.2, 16.626], [9.724, -0.15, 16.822], [7.562, 7.978, 17.225], [1.755, 1.285, 19.11], [3.071, 10.127, 18.895], [5.502, 8.465, 20.684], [2.01, 8.145, 17.168], [8.668, 10.192, 15.161], [7.146, 5.228, 17.164], [5.14, 0.107, 16.651]]}, "run_times": ["melt and quench of 2 cells with the learned potential PET-MAD, 64 runs (180 atoms): 3,702 to 5,894 s each on 4 vCPUs (AMD EPYC, Intel Xeon).", "r²SCAN relaxation, 128 runs (180 atoms): 91 to 1,520 s each on 16 vCPUs (AMD EPYC, Intel Xeon).", "HSE06 single point, 4 runs (180 atoms): 464 to 622 s each on 16 vCPUs (AMD EPYC)."]}